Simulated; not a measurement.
{"formula": "BaHgCr2O8", "space_group": "R-3", "property": "effective masses", "method": {"name": "r²SCAN without spin–orbit coupling or phonons, as the bare bands' conductivity masses, averaged over each edge's carriers at 300 K", "program": "The DFT code and BoltzTraP2 26.3.1"}, "notes": ["A carrier's mass is the harmonic mean over directions.", "The distance to the next band is the least at one k-point, among the states within 0.1 eV of the edge.", "Spin–orbit coupling on its heavy atoms can change the masses markedly.", "Values are capped at 50 mₑ. A heavier mass is only rough, and the interpolation's noise can make it far too light.", "Coordinates of k are in the reciprocal axes of the conventional cell.", "The remaining notes are on the crystal's structure and ground state.", "The gap in r²SCAN is typically 20 to 30% too narrow, by our tests."], "caution": "Some of these results are doubtful; see the notes after them.", "values": {"electron_mass_mₑ": 3.9, "electron_masses_by_direction_mₑ": {"in the ab plane": 2.7, "along c": 39}, "electron_density_of_states_mass_mₑ": 9.7, "effective_density_of_conduction_states_at_300_K_per_cm3": 7.5e+20, "conduction_bottom_at": "near k = (0.64, −0.34, 0.94)", "distance_to_the_next_conduction_band_eV": 0.29, "hole_mass_mₑ": 4.7, "hole_masses_by_direction_mₑ": {"in the ab plane": 3.2, "along c": "over 50"}, "hole_density_of_states_mass_mₑ": 13, "effective_density_of_valence_states_at_300_K_per_cm3": 1.2e+21, "valence_top_at": "zone-boundary point k = (0.5, 0, 0.5)", "distance_to_the_next_valence_band_eV": 0.03}, "structure": {"cell": {"a": 5.201, "c": 22.21}, "sites": [["Ba", "3a", 0, 0, 0], ["Hg", "3b", 0, 0, 0.5], ["Cr", "6c", 0, 0, 0.2502], ["O", "6c", 0, 0, 0.3238], ["O", "18f", 0.0193, 0.3115, 0.7717]], "relaxed_in": "r²SCAN", "starting_structure": "a calculated one from the Alexandria database"}, "ground_state": {"method": "r²SCAN", "program": "dft", "energy_above_hull_meV_per_atom": 27, "magnetic_order": "none"}, "notes_on_the_results": {"notes": ["Holes, whose edge lies at the zone-boundary point k = (0.5, 0, 0.5): 3.17 mₑ in the ab plane and 120 along c, with a harmonic mean of 4.69. Their density-of-states mass, with all bands and valleys, is 13.3 mₑ. At the edge's own wavevector, the next band lies 0.33 eV lower. Among the states within 0.1 eV of the edge, that vertical distance falls to about 0.03 eV."], "on_the_method": {"known_error": "We have no test on bands as narrow as its electrons' and holes', whose masses depend strongly on the functional, and whose real carriers often hop as small polarons."}}, "run_times": {"this_property": ["r²SCAN single point with band energies, 2 runs (12 atoms, 49 k-points): 8 s (bands at 56 k-points) and 8 s (bands at 1 k-point) on 4 vCPUs.", "r²SCAN single point with band energies, 4 runs (12 atoms, 49 k-points): from 8 s (bands at 171 k-points) to 19 s (bands at 320 k-points) on 16 vCPUs, summing to 56 s.", "BoltzTraP2, band interpolation and Boltzmann transport (12 atoms, 4 bands, 463 irreducible k-points): 8 s on 4 vCPUs (AMD EPYC).", "Together these used 17 vCPU-minutes."]}}